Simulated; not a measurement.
{"formula": "ZnGeP2", "space_group": "I-42d", "property": "lattice thermal conductivity", "of": {"temperature_K": 300}, "method": {"name": "the phonons' Boltzmann equation with three-phonon, four-phonon and isotope scattering, and wave-like tunnelling between branches, on forces from r²SCAN", "program": "The DFT code, phono3py 4.13 and FourPhonon 1.3, with our own scripts for the force constants", "known_error": "In our test of r²SCAN near 300 K on 44 crystals that are bonded in three dimensions, it lay typically 13% above single crystals' measured values and 50% above polycrystals', and one in ten was off by a factor of 2."}, "notes": ["The crystal is taken as perfectly ordered, and any mixing of its elements on one kind of site, as in a solid solution, would usually lower the conductivity, and greatly if their masses differ widely.", "The conductivity is a mean over directions, for the perfect lattice as it is at 0 K, whether or not that survives to this temperature.", "The force constants were fitted to the forces in 140 randomly displaced supercells, with Born charges found by perturbation theory with r²SCAN.", "The strongest bonds set the cubic forces' share, which says little of a loosely held atom.", "The carriers' medians are weighted by the heat that each mode carries, and that of the free path needn't be the product of the other two. These medians follow whichever modes still carry the heat, so more scattering can raise them.", "Branches are counted from the lowest at each wavevector.", "The phonons' mesh has 1,210 wavevectors, and a listed mode's share of the heat is that of all its equivalent wavevectors together. The modes nearest Γ also stand for the longer waves that the mesh misses, so their shares, and those of the lowest frequencies, depend on the mesh.", "Tunnelling between branches is in the conductivity, and is left out of the shares of the heat and of the medians. Tunnelling isn't calculated again for any figure in grains, with one isotope or without four-phonon scattering.", "The grains' walls are taken to scatter every phonon.", "Wavevectors q are in the reciprocal axes of the conventional cell.", "The remaining notes are on the crystal's structure and ground state.", "The gap in r²SCAN is typically 20 to 30% too narrow, by our tests."], "caution": "The crystal's structure or ground state is in some doubt; see the notes after the results.", "values": {"conductivity_W_per_m_K": 42, "isotopically_pure_conductivity_W_per_m_K": 45, "conductivity_in_100_nm_grains_W_per_m_K": 11, "lattice_thermal_diffusivity_mm2_per_s": 23, "isochoric_heat_capacity_MJ_per_m3_K": 1.82, "heat_carriers": {"median_free_path_nm": 510, "median_speed_km_per_s": 3.3, "median_lifetime_ps": 130, "percent_of_heat_capacity_that_carries_half_the_heat": 0.78}, "frequency_below_which_heat_is_carried_cm-1": {"50%": 52, "90%": 106}, "percent_of_heat_by_frequency_cm-1": {"0 to 40": 26, "40 to 60": 29, "60 to 80": 25, "80 to 100": 9, "100 to 120": 2, "120 to 140": 2, "140 to 160": 3, "over 160": 3}, "percent_of_heat_by_branch": {"1": 35, "2": 28, "3": 26, "4": 1, "5": 1, "6": 1, "7 to 24": 8}, "modes_that_carry_the_most_heat": [{"branch": 3, "at": "q = (1/11, 0, 0)", "equivalent_wavevectors": 4, "frequency_cm-1": 32, "speed_km_per_s": 5.7, "lifetime_ps": 540, "percent_of_heat": 6.3}, {"branch": 3, "at": "q = (1/11, 0, 1/5)", "equivalent_wavevectors": 8, "frequency_cm-1": 51, "speed_km_per_s": 5.9, "lifetime_ps": 200, "percent_of_heat": 4.7}, {"branch": 1, "at": "q = (1/11, 0, 1/5)", "equivalent_wavevectors": 8, "frequency_cm-1": 24, "speed_km_per_s": 2.8, "lifetime_ps": 770, "percent_of_heat": 4.2}, {"branch": 3, "at": "q = (0, 0, 1/5)", "equivalent_wavevectors": 2, "frequency_cm-1": 35, "speed_km_per_s": 5.5, "lifetime_ps": 440, "percent_of_heat": 2.9}, {"branch": 3, "at": "q = (1/11, 1/11, 0)", "equivalent_wavevectors": 4, "frequency_cm-1": 49, "speed_km_per_s": 5.9, "lifetime_ps": 210, "percent_of_heat": 2.4}, {"branch": 1, "at": "q = (2/11, 1/11, 1/5)", "equivalent_wavevectors": 16, "frequency_cm-1": 44, "speed_km_per_s": 3.2, "lifetime_ps": 220, "percent_of_heat": 2.2}, {"branch": 1, "at": "q = (1/11, 1/11, 0)", "equivalent_wavevectors": 4, "frequency_cm-1": 23, "speed_km_per_s": 2.9, "lifetime_ps": 760, "percent_of_heat": 2.0}, {"branch": 3, "at": "q = (1/11, 1/11, 1/5)", "equivalent_wavevectors": 8, "frequency_cm-1": 65, "speed_km_per_s": 6.2, "lifetime_ps": 89, "percent_of_heat": 2.0}], "heat_capacity_weighted_anharmonic_linewidth_percent_of_frequency": 0.72, "cubic_forces_at_classical_thermal_displacements_percent_of_harmonic": 16, "four_phonon_percent_of_heat_carrying_phonons_scattering": 9, "tunnelling_percent_of_conductivity": 1}, "measured": ["The measured thermal conductivity of the lattice is 36 W/(m K), along c, at 300 K, on a single crystal (quoted by Toher et al., arXiv:1407.7789, 2014).", "The measured thermal conductivity of the lattice is 35 W/(m K), in the basal plane, at 300 K, on a single crystal (quoted by Toher et al., arXiv:1407.7789, 2014).", "Defects scatter too, so a real sample's value tends to lie below a perfect crystal's.", "Measured: thermal conductivity 0.35 W/(cm K) (chalcopyrite, single crystal).", "Measured: thermal conductivity 36 W/(m K) (chalcopyrite, single crystal)."], "structure": {"cell": {"a": 5.447, "c": 10.73}, "sites": [["Zn", "4a", 0, 0, 0], ["Ge", "4b", 0, 0, 0.5], ["P", "8d", 0.2542, 0.25, 0.125]], "relaxed_in": "r²SCAN", "starting_structure": "a measured one from the Crystallography Open Database"}, "ground_state": {"method": "r²SCAN", "program": "dft", "energy_above_hull_meV_per_atom": 0, "magnetic_order": "none"}, "notes_on_the_results": {"notes": ["The conductivity would be 10% higher without four-phonon scattering, and 1% lower in the relaxation-time approximation.", "Our own correction for the longest sound waves, which phono3py's mesh samples poorly, gives 14% of the conductivity.", "A separate calculation of its harmonic spectrum, by frozen waves, found no imaginary mode at its own wavevectors.", "The remaining notes are on the crystal's structure and ground state.", "Learned potentials relaxed some other structures of this formula and put them higher, and DFT didn't calculate them, so one may still be lower."]}, "run_times": {"this_property": ["Drawing of randomly displaced supercells: 1 s on 4 vCPUs (AMD EPYC).", "r²SCAN single point, 70 runs: from 8 s (40 atoms, 9 k-points) to 27 s (40 atoms, 12 k-points) on 16 vCPUs, summing to 16 min.", "r²SCAN single point, 74 runs: from 10 s (24 atoms, 12 k-points) to 49 s (40 atoms, 2×2×2 k-mesh) on 4 vCPUs (AMD EPYC), summing to 27 min.", "r²SCAN DFPT permittivity and Born charges with their ground state (8 atoms, 5×5×5 k-mesh, 6×6×6 k-mesh for the field's response in a reduced basis): 2.5 min on 16 vCPUs (Intel Xeon).", "phono3py and FourPhonon, phonon Boltzmann transport with three-phonon scattering and randomly sampled four-phonon processes, after a fit of force constants to given forces (8 atoms, 1,210 three-phonon q-points): 3.8 min on 16 vCPUs (AMD EPYC).", "Together these used 7.7 vCPU-hours."]}}